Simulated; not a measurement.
{"formula": "Sm3SbO3", "space_group": "C2/m", "property": "refractive index and optical absorption", "method": {"name": "r²SCAN by independent particles, moved to HSE06's gap, without excitons, local fields, phonons or spin–orbit coupling", "program": "our DFT code"}, "notes": ["If p, d or f levels of Sb form a band edge, spin–orbit coupling mixes them, which can brighten a weak or forbidden transition, though not one that parity forbids, and can shrink the spread between polarisations. The 4f electrons of Sm are held in the core, so every transition from or to them is missing, and the real crystal can absorb light below these onsets.", "The onsets share the error of HSE06's gap. In our tests on six semiconductors with 4f electrons in the core, HSE06's gap was narrower than the measured one, mostly an edge of absorption, by 0.35 eV on average and by up to 0.6.", "Coordinates of k are in the reciprocal axes of the conventional cell.", "The remaining notes are on the crystal's structure and ground state.", "Sm is calculated as trivalent, with its 4f electrons held in the core, so their moment and levels are left out. Its PAW file is pslibrary's, regenerated with an added f projector that was set by agreement with VASP.", "Sm's empty 4f level may really lie below the conduction band, and narrow the gap.", "The ground state's values with spin–orbit coupling are our DFT code's without it, plus the changes that VASP finds in r²SCAN, since our DFT code can't add it with our PAW files that hold 4f electrons in the core."], "caution": "Some of these results are doubtful; see the notes after them.", "structure": {"cell": {"a": 13.421, "b": 3.962, "c": 11.985, "beta": 118.65}, "sites": [["Sm", "4i", 0.1196, 0, 0.442], ["Sm", "4i", 0.1287, 0, 0.8987], ["Sm", "4i", 0.3446, 0, 0.7931], ["Sb", "4i", 0.379, 0, 0.3188], ["O", "4i", 0.0638, 0, 0.1991], ["O", "4i", 0.3105, 0, 0.5898], ["O", "4i", 0.3382, 0, 0.9876]], "relaxed_in": "r²SCAN", "starting_structure": "a measured one from the Crystallography Open Database"}, "values": {"refractive_index_at_long_wavelengths": 2.85, "electronic_permittivity": 8.14, "refractive_index_at_589_nm": 3.12, "refractive_index_at_589_nm_by_polarisation": {"along b": 3.4, "at 12° from a": 2.93, "at 41° from c": 3.28}, "birefringence_at_long_wavelengths": 0.559, "birefringence_at_589_nm": 0.475, "abbe_number": null, "onset_of_direct_absorption_at_1_per_μm_eV": 1.58, "onset_above_band_gap_eV": 0.53, "onset_of_direct_absorption_at_10_per_μm_eV": 1.67, "direct_absorption_at_589_nm_per_μm": 14, "efficiency_of_an_ideal_solar_cell_0.5_μm_thick_by_direct_absorption_percent": 18.7}, "ground_state": {"method": "r²SCAN", "program": "our DFT code", "energy_above_hull_meV_per_atom": 23, "magnetic_order_without_4f_moments": "none"}, "notes_on_the_results": {"notes": ["Every transition is moved up by 0.27 eV, which makes the least direct gap 1.46 eV, as in HSE06. The band gap in HSE06 is 1.05 eV, and without phonons nothing is absorbed between the two.", "The transition across r²SCAN's least direct gap, at the zone-boundary point k = (1, 0, 0), is forbidden or nearly so: its Kane energy 2|p|²/m is under 0.01 eV. The first transition at that point whose mean Kane energy is 1 eV or more lies 0.18 eV higher.", "Some polarisation reaches 1 per μm at 1.53 eV, and at 2.17 eV all of them do, a spread of 0.64 eV. The first polarisation lies along b and the last at 9° from a, 90° apart.", "Up to 8 eV, the mean ε₂, smoothed, has 5 peaks, of which the lowest in energy and the most prominent are 4.2 at 1.8 eV, 8.5 at 3.1 eV, 7.5 at 3.9 eV and 7.2 at 4.8 eV.", "Light of 589 nm lies above the direct gap, so the index there is the real part of a complex one, which we haven't tested and which can change fast with the wavelength. The mean index rises by 0.3951 from 656 to 486 nm, for an Abbe number of 5.3, which doesn't count, since the crystal absorbs at or near those wavelengths.", "Sunlight (AM1.5G) offers 45.6 mA/cm² above the band gap of 1.05 eV, of which a film 500 nm thick on a mirror, with no reflection at its front, absorbs 27.2 by direct transitions. With only the radiative loss of a perfect absorber with that gap, a film's efficiency would be 18.7%. With so indirect a gap a real film also absorbs with a phonon's help, as silicon does, and could be far more efficient.", "The remaining notes are on the crystal's structure and ground state.", "At its size, the gap in r²SCAN is typically 20 to 40% too narrow, by our tests, and can be under half the real one."], "on_the_method": {"known_error": "We have no test with 4f electrons held in the core, and in our tests on 54 other crystals with direct gaps over 1.2 eV, it missed the refractive index measured below the gap by 3% on average."}}, "run_times": {"this_property": ["Our DFT code, HSE06 single point with band energies (14 atoms, 54 k-points, bands at 7 k-points): 6.8 min on 16 vCPUs (AMD EPYC).", "Our DFT code, r²SCAN single point with independent-particle optics, 2 runs (14 atoms, 135 k-points): 37 s (1 k-point for the optics, 50 empty bands) and 36 min (85 empty bands) on 4 vCPUs (AMD EPYC).", "Together these used 4.3 vCPU-hours."]}}